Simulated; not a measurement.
{"formula": "LaAu3Sb2", "space_group": "P-1", "property": "plasma frequency and Fermi velocity", "method": {"name": "r²SCAN", "program": "The DFT code and BoltzTraP2 26.3.1", "known_error": "In our tests on 28 metals, its plasma frequencies missed the measured ones by 13% in the median and were mostly too high, most of all in the magnets Fe and FeSn, at 1.7 and 2.6 times the measured."}, "notes": ["BoltzTraP2 interpolated the bands from 8804 irreducible k-points. The sums over the Fermi surface are at 300 K, without spin–orbit coupling. The plasma frequency is Drude's, unscreened. All electrons are taken to have one mean free path λ, which isn't calculated. Correlations that make electrons heavier are left out."], "caution": "The crystal's structure or ground state is in some doubt; see the notes after the results.", "values": {"plasma_frequency_eV": 2.03, "rms_fermi_velocity_1e5_m_per_s": 5.1, "resistivity_times_mean_free_path_1e-16_ohm_m2": 67.4, "lowest_plasma_frequency_eV": 1.5, "highest_plasma_frequency_eV": 2.41, "resistivity_times_mean_free_path_along_best_axis_1e-16_ohm_m2": 52.8, "resistivity_times_mean_free_path_along_worst_axis_1e-16_ohm_m2": 98.8}, "structure": {"cell": {"a": 5.074, "b": 7.016, "c": 8.863, "alpha": 68.95, "beta": 76.62, "gamma": 91.4}, "sites": [["La", "2i", 0.1561, 0.1693, 0.2276], ["Au", "2i", 0.1054, 0.319, 0.5685], ["Au", "2i", 0.3095, 0.1012, 0.8505], ["Au", "2i", 0.3155, 0.526, 0.8281], ["Sb", "2i", 0.2271, 0.7054, 0.079], ["Sb", "2i", 0.3767, 0.7842, 0.4924]], "relaxed_in": "r²SCAN", "starting_structure": "a calculated one from the Alexandria database"}, "ground_state": {"method": "r²SCAN", "program": "dft", "energy_above_hull_meV_per_atom": 84, "magnetic_order": "none"}, "notes_on_the_results": {"notes": ["The plasma frequency is 2.41 eV at 2° from a, 2.07 at 3° from b and 1.50 at 3° from the normal to the ab plane, with a root mean square of 2.03. On their own k-mesh, these sums have 0.14 states per eV and atom at the Fermi level.", "The resistivity times λ is 52.8 × 10⁻¹⁶ Ω m² at 13° from a, 64.7 at 13° from b and 98.8 at 6° from the normal to the ab plane, with a harmonic mean of 67.4.", "The remaining notes are on the crystal's structure and ground state.", "The crystal's relaxation moved far from the starting structure."]}, "run_times": {"this_property": ["r²SCAN single point with band energies, 18 runs (12 atoms, 200 k-points): from 16 s (bands at 320 k-points) to 1.7 min (bands at 1,084 k-points) on 16 vCPUs, summing to 17 min.", "BoltzTraP2, band interpolation and Boltzmann transport, 4 runs (12 atoms): from 5 s (5 bands, 136 irreducible k-points) to 66 s (6 bands, 2,914 irreducible k-points) on 4 vCPUs (AMD EPYC), summing to 87 s.", "BoltzTraP2, band interpolation and Boltzmann transport (12 atoms, 6 bands, 8,804 irreducible k-points): 2.8 min on 32 vCPUs (AMD EPYC).", "Together these used 6.0 vCPU-hours."]}}